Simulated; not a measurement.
{"formula": "Ag2TeSeS2", "space_group": "Cc", "property": "lattice thermal conductivity", "of": {"temperature_K": 600}, "method": {"name": "the phonons' Boltzmann equation with three-phonon, four-phonon and isotope scattering, and wave-like tunnelling between branches, on forces from r²SCAN+rVV10", "program": "The DFT code, phono3py 4.13 and FourPhonon 1.3, with our own scripts for the force constants", "known_error": "In our tests near 300 K, some in PBEsol, crystals that were too anharmonic for this method or had imaginary modes came out at 0.3 to 4 times the measured value."}, "notes": ["Se and S are ordered here on sites with like surroundings, over which a real sample may mix them at random. The conductivity is the ordered model's. Scattering by disorder is left out, so the disordered alloy's may be several times lower, above all where it mixes unlike masses.", "An element's sites are numbered in the order in which the structure lists them.", "Wavevectors q are in the reciprocal axes of the conventional cell.", "The values leave out spin–orbit coupling.", "The remaining notes are on the crystal's structure and ground state.", "r²SCAN+rVV10 puts Cu's and Ag's filled d levels too high, so such a compound's gap is typically 0.6 to 1.1 eV too narrow, and can close."], "caution": "Some of these results are doubtful; see the notes after them.", "structure": {"cell": {"a": 6.914, "b": 11.698, "c": 7.615, "beta": 113.77}, "sites": [["Ag", "4a", 0, 0.0663, 0], ["Ag", "4a", 0.0066, 0.2803, 0.4953], ["Te", "4a", 0.0223, 0.4003, 0.9991], ["Se", "4a", 0.2694, 0.116, 0.6681], ["S", "4a", 0.2272, 0.2358, 0.1386], ["S", "4a", 0.2601, 0.4576, 0.698]], "relaxed_in": "r²SCAN+rVV10", "starting_structure": "a calculated one from the Open Quantum Materials Database"}, "values": {"conductivity_W_per_m_K": null}, "ground_state": {"method": "r²SCAN+rVV10", "program": "dft", "energy_above_hull_meV_per_atom": 4, "magnetic_order": "none"}, "notes_on_the_results": {"notes": ["The conductivity isn't settled, since in displacements as large as thermal motion's at 600 K the cubic forces are 35.4% of the harmonic ones, and we trust force constants of the lattice at rest only up to 30%. The fitted force constants give no imaginary phonon.", "Its phonons' widths are on average 29.1% of their frequencies, counting none as over 100%, where we trust this perturbation theory only up to 8%. Without four-phonon scattering, whose calculated rates are unsure once they are so high, the mean width would be 15.4%. The solution itself came to 0.31 W/(m K), as a mean over directions. That and the figures below may be far off, and count as no values. In our tests, crystals that were too anharmonic mostly came out at 0.4 to 0.9 times their measured conductivities, but CuI at 4 times. The force constants were fitted to the forces in 142 randomly displaced supercells, with Born charges found by perturbation theory with r²SCAN.", "By direction, the solution came to 0.32 W/(m K) along a, 0.34 along b and 0.26 along c, and its principal values are 0.26, 0.34 and 0.34. The lowest lies 5° from c.", "The heat capacity is 1.74 MJ/(m³ K). In displacements as large as classical thermal motion's, the cubic forces are 35% of the harmonic ones. The strongest bonds set that figure, which says little of a loosely held atom. Over all the modes, most of which carry little heat, the phonons' widths are on average 29.1% of their frequencies, and would be 15.4% without four-phonon scattering. Four-phonon collisions make 45% of the scattering of those that carry the heat.", "Half of the heat is carried by phonons below 17 cm⁻¹, and nine tenths below 92, in a spectrum that reaches 352 and whose widest gap runs from 243 to 301. Half is carried by free paths of over 4.6 nm, in modes that hold 0.30% of the heat capacity. Half is carried by phonons that are faster than 1.3 km/s, and half by those that live longer than 3.4 ps. These medians follow whichever modes still carry the heat, so more scattering can raise them.", "By frequency, in steps of 20 cm⁻¹ from zero, the shares of the heat are 63, 20, 4, 2, 3, 2, 0, 0, 1 and 1%, with 4% above 200. By branch, counted from the lowest at each wavevector, the first 6 carry 35, 30, 15, 1, 1 and 1%, and the other 30 together 17%.", "These are the 8 modes with the largest shares of the heat on this mesh of 810 wavevectors, each with its number of equivalent wavevectors, its frequency, speed and lifetime, and their joint share: branch 1 at q = (0, 1/5, 0), ×2, 6 cm⁻¹, 1.1 km/s, 25 ps, 3.0%; branch 1 at q = (0, 0, 1/9), ×2, 5 cm⁻¹, 1.4 km/s, 19 ps, 2.8%; branch 1 at q = (1/9, 0, 0), ×2, 9 cm⁻¹, 1.5 km/s, 15 ps, 2.8%; branch 2 at q = (0, 1/5, 1/9), ×4, 12 cm⁻¹, 1.4 km/s, 8.4 ps, 2.6%; branch 2 at q = (1/9, 0, 0), ×2, 9 cm⁻¹, 1.6 km/s, 12 ps, 2.6%; branch 2 at q = (0, 1/5, 0), ×2, 10 cm⁻¹, 1.8 km/s, 8.7 ps, 2.5%; branch 3 at q = (1/9, 0, 0), ×2, 17 cm⁻¹, 2.6 km/s, 3.9 ps, 2.4%; branch 1 at q = (1/9, 1/5, −1/9), ×4, 11 cm⁻¹, 1.6 km/s, 6.2 ps, 2.3%. The modes nearest Γ also stand for the longer waves that the mesh misses, so their shares, and those of the lowest frequencies, depend on the mesh. The four-phonon rates are sampled at random, so the lifetime and share of a mode that is scattered mostly that way can be far off.", "It would be 26% higher without four-phonon scattering, the same with one isotope of each element, and the same by relaxation times, which treat every collision as resisting the flow. Tunnelling between modes gives 76% of it, or 0.24 W/(m K), which is left out of the shares of the heat above. Our own correction for the longest sound waves, which phono3py's mesh samples poorly, gives 4% of the conductivity. In grains of 100 nm, whose walls scatter every phonon, it is 0.31 W/(m K), or 100% as much. That includes 0.24 W/(m K) of tunnelling, which was calculated again with the walls' scattering added to the modes' widths. Of the heat in those grains, tunnelling aside, half is carried below 17 cm⁻¹ and nine tenths below 99, and the lowest three branches carry 79%. With tunnelling, the conductivity within such a grain is 0.31 W/(m K) along a, 0.33 along b and 0.26 along c. Tunnelling isn't calculated again for the mean values without four-phonon scattering and with one isotope of each element, but is held at 0.24 W/(m K).", "By the fitted force constants, the lowest optical mode at Γ is 32 cm⁻¹, with 81% of its kinetic energy on Ag (47% on Ag2 and 34% on Ag1); and the lowest mode of the waves that double the cell, at q = (0, 0, 1/2), is 20 cm⁻¹, with 62% of its kinetic energy on Ag (35% on Ag2 and 27% on Ag1), 18% on Te and 12% on S. Under 40 cm⁻¹ the fit can be off by tens of cm⁻¹, and can hide a weak instability. A mode can be low because its atoms are heavy, so these shares needn't show which atom is held most loosely.", "At 600 K its phonons are strongly damped. Heat then also shifts their frequencies, which is left out, and can change the value by a third or more.", "A separate calculation of its harmonic spectrum, by frozen waves, found no imaginary mode at its own wavevectors."]}, "run_times": {"this_property": ["Drawing of randomly displaced supercells: 2 s on 4 vCPUs (AMD EPYC).", "r²SCAN+rVV10 single point, 146 runs: from 8 s (36 atoms, 6 k-points) to 37 s (60 atoms, 12 k-points) on 16 vCPUs, summing to 39 min.", "r²SCAN DFPT permittivity and Born charges with their ground state (12 atoms, 100 k-points, further k-points of its own for the field's response): 94 s on 16 vCPUs (AMD EPYC).", "phono3py and FourPhonon, phonon Boltzmann transport with three-phonon scattering and randomly sampled four-phonon processes, after a fit of force constants to given forces (12 atoms, 810 three-phonon q-points): 8.4 min on 16 vCPUs (AMD EPYC).", "Together these used 13 vCPU-hours."]}}